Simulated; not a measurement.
{"formula": "La6NiOs2Br3", "space_group": "C2/m", "property": "Mössbauer parameters", "of": {"nucleus": "189Os"}, "method": {"name": "r²SCAN+rVV10", "program": "dft", "known_error": "These runs use's own PAW data, which differ from the ground state's."}, "notes": ["The parameters are for atoms at rest. Velocities are for the γ ray of 36.2 keV. The coupling is eQVzz, for the ground level's tabulated quadrupole moment Q of +860 mb (Stone, IAEA, INDC(NDS)-0833, 2021).", "The isomer shift is against a source of ¹⁸⁹Ir, from the density at the nucleus by a straight line that is fitted to the measured shifts of 5 sites. So few sites, none of them in an alloy, make the known error itself unsure, and three of them are complex ions, which we calculated in salts of our own choice. We haven't compared this nucleus's calculated couplings with measured ones.", "Spin–orbit coupling is left out, which can move the gradients at and beside Os. In our tests it moved some heavy elements' by next to nothing, and Bi's in Bi₂Se₃ by over half."], "values": {"sites": {"Os": {"isomer_shift_mm_per_s": -3.44, "quadrupole_coupling_mm_per_s": -11.58, "Vzz_1e21_V_per_m2": -16.3, "asymmetry": 0.01, "Vzz_axis": "at 57° to its shortest bond (to La)"}}}, "structure": {"cell": {"a": 7.144, "b": 12.377, "c": 8.186, "beta": 106.95}, "sites": [["La", "4i", 0.2726, 0, 0.8021], ["La", "8j", 0.2349, 0.1691, 0.1974], ["Ni", "2a", 0, 0, 0], ["Os", "4g", 0, 0.3335, 0], ["Br", "2d", 0, 0.5, 0.5], ["Br", "4h", 0, 0.1679, 0.5]], "relaxed_in": "r²SCAN+rVV10", "starting_structure": "a calculated one from the Alexandria database"}, "ground_state": {"method": "r²SCAN+rVV10", "program": "dft", "energy_above_hull_meV_per_atom": 0, "magnetic_order": "none"}, "notes_on_the_results": {"notes": ["By Löwdin's projections in the DFT code, Os's d orbitals hold 7.28 electrons, and dxy + dx²−y² − (dxz + dyz)/2 − dz² is −0.01, with z along the axis of Vzz. These counts move charge from anions to cations, so they compare only between sites with like neighbours, and to about 0.03 electron. A positive imbalance makes Vzz more positive, but uneven p orbitals, which aren't counted, often outweigh it."]}, "run_times": {"this_property": ["r²SCAN+rVV10 single point with electric field gradients (12 atoms, 567 k-points): 4.0 min on 4 vCPUs (Intel Xeon).", "r²SCAN+rVV10 single point with electric field gradients on a coarser k-mesh as a check (12 atoms, 294 k-points): 2.8 min on 4 vCPUs (Intel Xeon).", "r²SCAN+rVV10 single point (12 atoms, 294 k-points): 36 s on 16 vCPUs (Intel Xeon).", "Together these used 37 vCPU-minutes."]}}